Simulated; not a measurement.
{"formula": "Zr2Al4C5", "space_group": "R-3m", "property": "Seebeck coefficient against doping and temperature", "of": {"carriers": "electrons"}, "method": {"name": "Boltzmann equation at a constant relaxation time, on HSE06's bands with spin–orbit coupling, as our own script fitted them to its levels and r²SCAN's", "program": "The DFT code and BoltzTraP2 26.3.1", "known_error": "In our tests on five undoped semimetals at 300 K, it had the wrong sign in two, and missed the measured coefficients by 8 to 79 μV/K, while it gave another, Fe₂VAl, a false gap of about 1 eV. In later tests with the DFT code on ScAs and WSi₂, whose bands overlap by over 1 eV, it had the right signs, and missed their small coefficients by up to 7 μV/K. Our only test on a doped crystal whose bands overlap by over 0.1 eV in r²SCAN was Cu₃SbSe₄, which is really a semiconductor, and there it missed measured coefficients by up to 370 μV/K."}, "notes": ["Each mass is that of one parabolic band with as many electrons and the same conductivity or Seebeck coefficient. Those are of the electrons alone, and count the undoped crystal's own among them.", "The values without an axis are for grains of all orientations side by side.", "While one sign of carrier conducts, the coefficient depends on how the relaxation time changes with energy, and not on its length. The second set of values has scattering in proportion to the density of states, which in doped crystals missed measurements by more, nearly always falling short, and sometimes had the wrong sign. Among undoped semimetals it had the measured sign in CoSi, NbP, NbAs, TaAs and ScAs, but on r²SCAN's bands not in Fe₂VAl.", "Doping only moves the Fermi level in the static crystal's bands, which is crude at 10²¹ per cm³. Phonon drag and polarons are left out, and whether the crystal can be so doped or so heated isn't calculated.", "The remaining notes are on the crystal's structure and ground state.", "A measured crystal that otherwise matches it is reported with a distortion to a lower symmetry, which the calculated one lacks."], "caution": "Some of these results are doubtful; see the notes after them.", "values": {"net_doping_per_cm3": [1e+18, 1e+19, 1e+20, 1e+21], "seebeck_coefficient_microvolt_per_K": {"300 K": [-10, -10, -10, -9], "600 K": [-18, -18, -18, -17], "900 K": [-21, -21, -22, -25]}, "seebeck_coefficient_with_scattering_by_density_of_states_microvolt_per_K": {"300 K": [-41, -41, -40, -28], "600 K": [-62, -62, -62, -47], "900 K": [-72, -72, -72, -59]}, "seebeck_coefficient_by_axis_microvolt_per_K": {"a": {"300 K": [-12, -12, -12, -12], "600 K": [-21, -21, -21, -22], "900 K": [-25, -26, -26, -31]}, "c": {"300 K": [1, 1, 4, 23], "600 K": [5, 6, 9, 44], "900 K": [16, 16, 19, 55]}}, "conductivity_over_relaxation_time_1e18_per_ohm_m_s": {"300 K": [83, 83, 84, 96], "600 K": [84, 84, 85, 98], "900 K": [87, 87, 88, 100]}, "conductivity_over_relaxation_time_by_axis_1e18_per_ohm_m_s": {"a": {"300 K": [110, 110, 110, 130], "600 K": [110, 110, 110, 140], "900 K": [120, 120, 120, 140]}, "c": {"300 K": [32, 32, 32, 25], "600 K": [29, 29, 29, 23], "900 K": [26, 26, 26, 21]}}, "undoped_seebeck_coefficient_microvolt_per_K": {"300 K": -10, "600 K": -18, "900 K": -21}, "undoped_seebeck_coefficient_with_scattering_by_density_of_states_microvolt_per_K": {"300 K": -41, "600 K": -62, "900 K": -72}, "undoped_seebeck_coefficient_by_axis_microvolt_per_K": {"a": {"300 K": -12, "600 K": -21, "900 K": -25}, "c": {"300 K": 1, "600 K": 5, "900 K": 16}}, "undoped_conductivity_over_relaxation_time_1e18_per_ohm_m_s": {"300 K": 83, "600 K": 84, "900 K": 87}, "undoped_conductivity_over_relaxation_time_by_axis_1e18_per_ohm_m_s": {"a": {"300 K": 110, "600 K": 110, "900 K": 120}, "c": {"300 K": 32, "600 K": 29, "900 K": 26}}, "undoped_carriers_of_each_sign_per_cm3": {"300 K": 7.1e+20, "600 K": 7.6e+20, "900 K": 8.4e+20}, "fermi_level_above_the_conduction_band_bottom_eV": {"300 K": [0.31, 0.31, 0.32, 0.43], "600 K": [0.32, 0.32, 0.33, 0.44], "900 K": [0.33, 0.33, 0.34, 0.46]}, "conductivity_mass_in_electron_masses": {"300 K": [0.34, 0.35, 0.35, 0.4], "600 K": [0.36, 0.36, 0.36, 0.41], "900 K": [0.38, 0.38, 0.38, 0.42]}, "seebeck_mass_in_electron_masses": {"300 K": [0.77, 0.77, 0.76, 0.65], "600 K": [0.76, 0.76, 0.75, 0.66], "900 K": [0.73, 0.73, 0.73, 0.66]}, "highest_power_factor_over_relaxation_time_1e10_W_per_m_K2_s": {"300 K": 0.89, "600 K": 2.9, "900 K": 6.2}, "doping_at_that_power_factor_per_cm3": {"300 K": 1e+17, "600 K": 1e+21, "900 K": 1e+21}, "seebeck_coefficient_at_that_power_factor_microvolt_per_K": {"300 K": -10, "600 K": -17, "900 K": -25}, "overlap_of_these_bands_eV": 0.6}, "structure": {"cell": {"a": 3.343, "c": 41.014}, "sites": [["Zr", "6c", 0, 0, 0.3665], ["Al", "6c", 0, 0, 0.0891], ["Al", "6c", 0, 0, 0.1891], ["C", "3a", 0, 0, 0], ["C", "6c", 0, 0, 0.1363], ["C", "6c", 0, 0, 0.2662]], "relaxed_in": "r²SCAN", "starting_structure": "a measured one from the Crystallography Open Database"}, "ground_state": {"method": "r²SCAN", "program": "dft", "energy_above_hull_meV_per_atom": 29, "magnetic_order": "none"}, "notes_on_the_results": {"notes": ["The bands are r²SCAN's, corrected by a fit to HSE06's own levels at 49 k-points. Near the edges the fit misses a point that is left out of it by about 8 meV, on average.", "The bands have an overlap of 0.60 eV, against an overlap of 0.71 eV in r²SCAN with spin–orbit coupling. A narrow gap or an overlap can change much with the method, and these results with it.", "Within 0.3 eV of their bottom, the conduction bands have minima at the zone-boundary point k = (0, 0.5, 1) (3 valleys). Here k is in the reciprocal axes of the conventional cell. Valleys with a barrier of under 15 meV between them count as one.", "BoltzTraP2 interpolated the bands from 686 k-points that symmetry leaves distinct, and misses further points in and around the overlap by about 3 meV.", "If the real crystal has a gap, even HSE06 may leave it too narrow or closed, since the structure was relaxed without one, which can move the bonds that set it.", "The undoped crystal's own electrons and holes change the coefficient by 10 μV/K or more up to 10²¹ per cm³ at 300 K, up to 10²¹ at 600 K and up to 10²¹ at 900 K, and the second set's often at heavier doping and lower temperature too. Those values hang on the overlap, and on giving electrons and holes the same relaxation time.", "The undoped values hang on the overlap, and the coefficient above all on the assumption that electrons and holes have the same relaxation time.", "The highest power factor is sought among the dopings of 10¹⁷ to 10²¹ per cm³ that give the coefficient the carriers' own sign, and leave the Fermi level within 0.5 eV of the overlap. At 300, 600 and 900 K it is still rising at one of those limits. At 300, 600 and 900 K its coefficient is under 100 μV/K in size, so the carriers' own conduction of heat would leave a poor thermoelectric.", "The remaining notes are on the crystal's structure and ground state.", "The crystal's relaxation began in space group R3m with 11 atoms in the primitive cell, and ended within 0.03 Å of the higher symmetry of space group R-3m."]}, "run_times": {"this_property": ["r²SCAN+SOC single point with band energies, 10 runs (11 atoms, 400 k-points): from 9 s (bands at 10 k-points) to 35 s (bands at 204 k-points) on 16 vCPUs (AMD EPYC), summing to 3.3 min.", "Gaussian-process model of a hybrid's correction to the bands, 3 runs: 2 s each on 4 vCPUs (AMD EPYC), summing to 6 s.", "HSE06+SOC single point with band energies, 2 runs (11 atoms, 64 k-points, light settings): 6.2 min (bands at 17 k-points) and 8.8 min (bands at 22 k-points) on 16 vCPUs (AMD EPYC).", "BoltzTraP2, band interpolation and Boltzmann transport (11 atoms, 9 bands, 686 irreducible k-points): 27 s on 4 vCPUs (AMD EPYC).", "BoltzTraP2, band interpolation and search for valleys (11 atoms, 9 bands, 686 irreducible k-points): 30 s on 4 vCPUs (AMD EPYC).", "Together these used 5.0 vCPU-hours."]}}